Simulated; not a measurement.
{"what": "Modifying a surface, as before an etch: added Cl, on bare In₀.₅Ga₀.₅As(110)", "coverage": "18 Cl atoms in the cell, which is 12.3 per nm², or 3 for each (1×1) cell of the unreconstructed face", "series": "The coverage changes, through 2, 4, 6, 8, 12, 16, 18 and 24 in the cell.", "method": "Plane-wave PAW DFT in our DFT code, with a smooth cutoff centred on 570 eV, a Γ-centred 3×3 mesh, a dipole correction, and Gaussian smearing of 0.02 eV, extrapolated to zero. Slabs and gases were relaxed in r²SCAN+rVV10. RPBE, rev-vdW-DF2 and HSE06 are single points on the r²SCAN+rVV10 structures and lattice, and of those only rev-vdW-DF2 has dispersion. The cell keeps the untreated lattice, so a modified layer can be strained. Energies have no zero-point, thermal or spin–orbit terms, and none is a barrier. Each slab's energy had a search for lower electronic states, spin-polarised ones included (a lighter one in HSE06). Each gas is the lowest of a few shapes, in each functional's own lowest spin, which needn't be the measured ground state.", "starting_surface": "Ga₁₅In₁₅As₃₀, over 145.8 Å². The slab was cut from the bulk crystal, with 5 atomic layers and a bare, relaxed back. The lowest 2 are held. The alloy is modelled as ordered, with alternate cube planes of In and Ga, so that the two alternate along the face's chains.", "search": "Basin hopping with short anneals, on the learned potentials PET-MAD-XS and PET-MAD-S (1.6), which have no spin, tried 19,306 structures, with the added atoms on the surface, in its bonds and beneath it. From the lowest, 400 more were tried on another learned potential. The surface's own atoms could move, but none was added or lost. A structure didn't count if a molecule had come off, if two like added atoms had bonded, if one lay among the held atoms, or if it stood over 6 Å above the starting top. DFT calculated 20 of them and relaxed 17, with PET-MAD-S choosing the optimiser's steps. The lowest in this cell needn't be the real surface's form, nor one that it can reach.", "known_errors": "This kind's check against measurements passed for structures, and missed for energies and levels. In r²SCAN+rVV10, 25 bond lengths of adatoms on metals, Si and Ge were off by a mean 1.3% (0.03 Å), and the commonest site was right in all 30 layers, though for I on Ni(100) the lowest structure was a rebuilt one, and not the measured overlayer. It overbound H, O, Cl and I on metals by a mean 12% of the bond to the free atom (0.41 eV in 14 cases, against a mark of 8%), and by 28% in the four with a halogen. On those 14, rev-vdW-DF2 erred by 12% and RPBE by 5%. They take the lowest calculated coverage, which can be below the measured one. In r²SCAN+rVV10, eight changes of a work function, ionisation energy or electron affinity were off by a mean 38% (0.51 eV, against a mark of 25%), and 11 of 12 measured signs were right. The largest error was 87% (2.6 eV), for O on diamond, where the search found a rebuilt layer that the real surface needn't have. No binding energy was checked on a semiconductor. Against nine measured enthalpies of reactions among main-group gases, the bare electronic energies were off by a mean 2% (0.16 eV) in r²SCAN+rVV10, 8% in RPBE, 5% in rev-vdW-DF2 and 2% in HSE06. Against four of tungsten's fluorides, which also lack spin–orbit coupling, r²SCAN+rVV10 overbound by a mean 7% (0.9 eV). Removal energies haven't been checked against measurements, and aren't etch rates. They can jump by several eV between coverages, with how well the hole heals. Of about 1,600 whose remaining atoms another calculation also reached, a fifth were over 10% lower with the rest in its lowest known form. RPBE's removal energies can be far below the others'. In one test each on Si, TiN and HfO₂, relaxing the slabs in RPBE at its own volume raised them by 1, 5 and 19% (up to 0.65 eV), which closed under a fifth of that difference. A second search, twice as hard and from another seed, ended over 0.05 eV a cell above or below the first in 3 of 78 plain overlayers, and in 33 of 76 rebuilt layers. Those 33 differed by a median 3% of the mean reaction energy (0.04 eV), and four by over 10%. On the same structures and one k-point, VASP differed from our DFT code by a mean 0.7% in both 173 reaction energies (0.01 eV) and 100 removal energies (0.03 eV). Lower structures can still have been missed. A rebuilt layer's shift of levels depends on the structure that its search ended in, which all the methods share. In 76 such layers a second search moved it by a mean 22% (0.24 eV) in r²SCAN+rVV10, and by up to 2 eV, with a change of sign. It moved 78 plain overlayers' shifts by a mean 4%, and seven of those by 0.05 to 0.5 eV.", "lowest_structure_in_r²SCAN+rVV10": "Back bonds broken in the cell: 21. Added atoms that lie beneath a neighbour: 5. Atoms other than H, N, O, S and halogens that lie over 1.2 Å from the starting places that they best match: 6 As (up to 3.0 Å), 3 Ga (up to 5.5 Å; 3 lifted by over 1.5 Å, and at most 4.6) and 3 In (up to 4.8 Å; 3 lifted by over 1.5 Å, and at most 2.2). With so many moved, another matching of the atoms could give far fewer broken and new bonds. New bonds among the surface's own atoms: 9 As–As and 3 As–In.", "reaction_energies_eV (negative is downhill)": [{"reaction": "1/2 Cl₂(g) → Cl(surface)", "mean_from_the_starting_surface": {"r²SCAN+rVV10": -1.67, "RPBE": -1.3, "rev-vdW-DF2": -1.53, "HSE06": -1.44}, "methods_on_its_sign": "they agree", "mean_from_16_to_18_in_the_cell": {"r²SCAN+rVV10": -1.26, "RPBE": -1.38, "rev-vdW-DF2": -1.31, "HSE06": -1.2}}, {"reaction": "Cl(g) → Cl(surface)", "mean_from_the_starting_surface": {"r²SCAN+rVV10": -2.98, "RPBE": -2.59, "rev-vdW-DF2": -2.95, "HSE06": -2.74}, "methods_on_its_sign": "they agree"}, {"reaction": "HCl(g) → Cl(surface) + 1/2 H₂(g)", "mean_from_the_starting_surface": {"r²SCAN+rVV10": -0.71, "RPBE": -0.39, "rev-vdW-DF2": -0.67, "HSE06": -0.46}, "methods_on_its_sign": "they agree"}], "taking_off_an_atom": {"about": "The energy to take one atom of the surface into the gas, alone or with ligands from within 5 Å. PET-MAD-S ranked up to 12 unlike atoms that have enough within that reach, mostly with only their own and the nearest others, and DFT relaxed what the easiest of those left behind. That had no further search, so each value is an upper bound on its reaction's energy in this cell. A lone atom was taken from a modified site. Bonds and moves are net changes, since a like atom can drop into the hole. Only these products were tried.", "from_this_surface": [{"leaves_as": "InCl(g)", "its_unpaired_electrons_in_r²SCAN+rVV10": 0, "energy_eV": {"r²SCAN+rVV10": 2.24, "RPBE": 0.71, "rev-vdW-DF2": 1.61, "HSE06": 1.49}, "methods_on_the_sign": "they agree", "bonds_cut": {"As–In": 1, "In–Cl": 4}, "net_bonds_gained_by_the_rest": {"As–Cl": 1}, "its_ligands": "It had 1 of its 1 ligand already.", "atoms_tried": 3, "largest_move_of_the_rest_Å": 2.29}, {"leaves_as": "InCl₃(g)", "its_unpaired_electrons_in_r²SCAN+rVV10": 0, "energy_eV": {"r²SCAN+rVV10": 3.0, "RPBE": 1.65, "rev-vdW-DF2": 2.63, "HSE06": 2.34}, "methods_on_the_sign": "they agree", "bonds_cut": {"As–In": 1, "In–Cl": 2, "Ga–Cl": 2}, "net_bonds_gained_by_the_rest": {"Ga–Cl": 2}, "its_ligands": "It had 3 of its 3 ligands already.", "atoms_tried": 3, "largest_move_of_the_rest_Å": 3.65}, {"leaves_as": "GaCl₃(g)", "its_unpaired_electrons_in_r²SCAN+rVV10": 0, "energy_eV": {"r²SCAN+rVV10": 1.22, "RPBE": 0.13, "rev-vdW-DF2": 1.0, "HSE06": 0.62}, "methods_on_the_sign": "they agree", "bonds_cut": {"Ga–Cl": 1, "In–Cl": 1}, "net_bonds_gained_by_the_rest": {"In–Cl": 1}, "its_ligands": "It had 3 of its 3 ligands already.", "atoms_tried": 3, "largest_move_of_the_rest_Å": 1.07}, {"leaves_as": "AsCl₃(g)", "its_unpaired_electrons_in_r²SCAN+rVV10": 0, "energy_eV": {"r²SCAN+rVV10": 2.93, "RPBE": 1.29, "rev-vdW-DF2": 2.38, "HSE06": 2.18}, "methods_on_the_sign": "they agree", "bonds_cut": {"As–As": 2, "As–In": 1, "Ga–Cl": 3, "In–Cl": 1}, "net_bonds_gained_by_the_rest": {"As–In": 2, "Ga–In": 1, "In–Cl": -2, "As–Ga": 1, "Ga–Cl": 1}, "its_ligands": "It had none of its 3 ligands, and took 3 from other atoms.", "atoms_tried": 7, "largest_move_of_the_rest_Å": 3.53}], "from_the_starting_surface": [{"leaves_as": "In(g)", "its_unpaired_electrons_in_r²SCAN+rVV10": 1, "energy_eV": {"r²SCAN+rVV10": 4.52, "RPBE": 3.35, "rev-vdW-DF2": 3.91, "HSE06": 4.22}, "methods_on_the_sign": "they agree", "bonds_cut": {"As–In": 3}, "net_bonds_gained_by_the_rest": {"As–As": 1}, "atoms_tried": 2, "largest_move_of_the_rest_Å": 1.39}]}, "the_modified_layer": {"about": "All in r²SCAN+rVV10, as means over each group. For the surface's own atoms, two numbers are the values before and after the modification. Bonds are judged by distance. A back bond joins two of the starting surface's atoms, other than H and terminal groups, and counts as broken once it's 25% longer or another atom has gone into it. ICOHP (more negative for a stronger covalent bond, and not a bond energy) and the bond order ICOBI come from our DFT code's own, still provisional projection, and compare only between bonds of the same elements. Bader's charges are left out where their basins are in doubt. Löwdin's depend on the projection, and show only trends.", "added_atoms": [{"atoms": "4 Cl, bonded to 1 In", "height_over_those_Å": 1.18, "Bader_charge_e": -0.6, "Löwdin_charge_e": -0.3, "Cl–In": {"length_Å": 2.385, "range_Å": [2.32, 2.44], "ICOHP_eV": -5.16, "ICOBI": 0.76}}, {"atoms": "4 Cl, bonded to 1 Ga and 1 In", "height_over_those_Å": 0.72, "Bader_charge_e": -0.57, "Löwdin_charge_e": -0.16, "Cl–Ga": {"length_Å": 2.233, "ICOHP_eV": -5.41, "ICOBI": 0.69}, "Cl–In": {"length_Å": 2.687, "range_Å": [2.57, 2.78], "ICOHP_eV": -2.63, "ICOBI": 0.38}}, {"atoms": "4 Cl, bonded to 1 Ga", "height_over_those_Å": 1.46, "Bader_charge_e": -0.55, "Löwdin_charge_e": -0.22, "Cl–Ga": {"length_Å": 2.112, "ICOHP_eV": -7.26, "ICOBI": 0.97}}, {"atoms": "3 Cl, bonded to 1 Ga and 1 In, with at least one of those over 0.6 Å above it", "height_over_those_Å": -0.3, "Bader_charge_e": -0.59, "Löwdin_charge_e": -0.19, "Cl–Ga": {"length_Å": 2.267, "range_Å": [2.21, 2.31], "ICOHP_eV": -5.09, "ICOBI": 0.65}, "Cl–In": {"length_Å": 2.671, "range_Å": [2.57, 2.82], "ICOHP_eV": -2.76, "ICOBI": 0.39}}, {"atoms": "1 Cl, bonded to 2 In", "height_over_those_Å": 0.68, "Bader_charge_e": -0.59, "Löwdin_charge_e": -0.22, "Cl–In": {"length_Å": 2.59, "range_Å": [2.44, 2.75], "ICOHP_eV": -3.53, "ICOBI": 0.51}}, {"atoms": "1 Cl, bonded to 1 Ga, with at least one of those over 0.6 Å above it", "height_over_those_Å": -1.76, "Bader_charge_e": -0.63, "Löwdin_charge_e": -0.25, "Cl–Ga": {"length_Å": 2.228, "ICOHP_eV": -5.58, "ICOBI": 0.71}}, {"atoms": "1 Cl, bonded to 2 In, with at least one of those over 0.6 Å above it", "height_over_those_Å": 0.81, "Bader_charge_e": -0.63, "Löwdin_charge_e": -0.26, "Cl–In": {"length_Å": 2.62, "range_Å": [2.53, 2.71], "ICOHP_eV": -3.26, "ICOBI": 0.48}}], "lowest_and_highest_added_atom_over_the_starting_top_Å": [-0.47, 5.75], "mean_distance_to_the_nearest_like_added_atom_Å": {"Cl": 3.45}, "the_surface's_atoms": [{"atoms": "3 lifted Ga, bonded to 4 Cl of the added atoms", "rise_Å": 4.28, "Bader_charge_e": [0.67, 1.65], "change_of_Löwdin_charge_e": 0.47, "back_bonds_an_atom": {"before": 3.0, "kept": 0.0, "broken": 3.0}}, {"atoms": "3 In, bonded to 1 Cl of the added atoms", "rise_Å": 0.04, "Bader_charge_e": [0.79, 1.01], "change_of_Löwdin_charge_e": 0.16, "back_bonds_an_atom": {"before": 4.0, "kept": 3.0, "broken": 1.0}, "kept_back_bonds": {"to": "As", "length_Å": [2.637, 2.689], "ICOHP_eV": [-4.23, -4.02], "ICOBI": [0.744, 0.734]}}, {"atoms": "1 lifted In, bonded to 3 Cl of the added atoms", "rise_Å": 2.16, "Bader_charge_e": [0.74, 1.33], "change_of_Löwdin_charge_e": 0.25, "back_bonds_an_atom": {"before": 3.0, "kept": 0.0, "broken": 3.0, "new": {"As": 1.0}}}, {"atoms": "1 lifted In, bonded to 4 Cl of the added atoms", "rise_Å": 2.16, "Bader_charge_e": [0.74, 1.33], "change_of_Löwdin_charge_e": 0.24, "back_bonds_an_atom": {"before": 3.0, "kept": 0.0, "broken": 3.0, "new": {"As": 1.0}}}, {"atoms": "1 lifted In, bonded to 5 Cl of the added atoms", "rise_Å": 1.92, "Bader_charge_e": [0.74, 1.42], "change_of_Löwdin_charge_e": 0.24, "back_bonds_an_atom": {"before": 3.0, "kept": 0.0, "broken": 3.0, "new": {"As": 1.0}}}], "broken_back_bonds_in_the_cell": 21}, "levels_eV": {"about": "The edges are the highest filled and lowest empty levels on the mesh, from the vacuum over the top face. The whole slab's are often states of its untreated back, so the upper half's take only levels with a third or more of their weight above about the starting slab's middle, and can jump by 1 eV or more as a level crosses that share. They are a thin slab's, which may be surface states, and aren't the bulk's ionisation energy or electron affinity.", "edges": {"r²SCAN+rVV10": {"before": {"whole_slab": [-5.14, -4.0], "upper_half": [-5.14, -4.0]}, "after": {"whole_slab": [-6.7, -5.62], "upper_half": [-6.7, -5.62]}}, "HSE06": {"before": {"whole_slab": [-5.28, -3.83]}, "after": {"whole_slab": [-6.93, -5.51]}}}, "rise_of_the_vacuum_level_over_the_held_atoms'_potential": {"r²SCAN+rVV10": 1.53, "RPBE": 1.59, "rev-vdW-DF2": 1.58, "HSE06": 1.62}}, "other_structures": {"others_that_r²SCAN+rVV10_relaxed_to_within_0.01_to_0.2_eV_a_cell": 5, "some_with_other_sites_or_bonds (which needn't be the next lowest)": [{"r²SCAN+rVV10_energy_above_this_one_eV_a_cell": 0.02, "added_atoms": "5 Cl bonded to 1 In; 4 Cl bonded to 1 Ga; 4 Cl bonded to 1 Ga and 1 In; 3 Cl bonded to 1 Ga and 1 In, with at least one of those over 0.6 Å above it; 1 Cl bonded to 1 Ga, with at least one of those over 0.6 Å above it; 1 Cl bonded to 2 In, with at least one of those over 0.6 Å above it. Broken bonds of the surface's own: 21. New ones: 12."}]}, "structure": {"about": "Relaxed in r²SCAN+rVV10, in Cartesian Å, and without its 36 deepest atoms.", "cell": [[10.16, 0.0, 0.0], [-0.061, 14.347, 0.0], [0.0, 0.0, 28.0]], "added": ["Cl 2.63 13.16 16.72", "Cl 2.72 8.64 15.95", "Cl 9.03 3.97 15.72", "Cl 5.06 5.96 15.30", "Cl 4.83 0.46 14.45", "Cl 4.56 11.20 14.34", "Cl 1.81 5.83 13.87", "Cl 8.50 0.97 13.70", "Cl 8.21 7.17 13.63", "Cl 6.17 3.34 13.50", "Cl 1.87 12.89 13.18", "Cl 0.96 9.39 13.08", "Cl 4.23 8.12 12.63", "Cl 9.47 3.99 12.14", "Cl 6.47 12.97 11.88", "Cl 3.62 1.14 11.28", "Cl 5.91 5.20 10.71", "Cl 9.03 9.82 10.50"], "others": ["Ga 3.40 13.09 14.76", "Ga 3.49 7.19 14.61", "Ga 8.37 3.18 13.89", "In 3.05 10.44 12.41", "In 0.00 6.91 12.40", "In 6.19 1.02 12.16", "As 3.79 11.58 10.17", "As 9.62 1.00 10.15", "As 6.10 10.59 10.14", "As 2.87 5.82 10.11", "As 7.36 2.09 10.05", "As 0.67 7.01 9.89", "In 3.67 1.46 8.77", "In 6.88 6.15 8.76", "In 0.05 10.85 8.67", "As 9.43 5.45 8.66", "Ga 6.84 12.56 8.61", "Ga 0.11 3.00 8.60", "As 2.60 10.17 8.60", "As 9.25 13.37 8.59", "As 2.52 3.87 8.55", "As 5.88 8.62 8.55", "Ga 3.53 7.77 8.51", "As 6.16 0.66 8.50"]}, "run_times": ["r²SCAN+rVV10 relaxation of the starting surface in our DFT code, with other functionals' single points (60 atoms): 1,333 s on 16 vCPUs (Intel Xeon).", "r²SCAN+rVV10 relaxations of a gas in our DFT code, with other functionals' single points, 9 runs (1 to 4 atoms): 29 to 690 s each on 8 vCPUs (AMD EPYC, Intel Xeon).", "relaxations with the treatment undone, on the learned potential PET-MAD-S (1.6): 36 s on 16 vCPUs (Intel Xeon Platinum 8259CL).", "r²SCAN+rVV10 relaxations of the surfaces that products leave behind, in our DFT code, with other functionals' single points (59 atoms): 1,832 s on 16 vCPUs (AMD EPYC).", "HSE06 single points in our DFT code, from r²SCAN+rVV10's states (60 atoms): 88 s on one H200.", "basin hopping on the learned potentials PET-MAD-XS and PET-MAD-S (1.6), 2 runs (78 atoms): 1,115 to 2,596 s each on 16 vCPUs (AMD EPYC, Intel Xeon).", "random changes to structures, with no calculation, 2 runs: 4 to 5 s each on 4 vCPUs (Intel Xeon).", "relaxations with a learned potential, and not DFT, 2 runs (78 atoms): 17 to 23 s each on one shared H100.", "r²SCAN+rVV10 relaxations of a coverage's candidates in our DFT code, with other functionals' single points (78 atoms): 7,052 s on 16 vCPUs (Intel Xeon).", "r²SCAN+rVV10 relaxations of the surfaces that products leave behind, in our DFT code, with other functionals' single points (74 atoms): 5,065 s on 32 vCPUs (AMD EPYC).", "HSE06 single points in our DFT code, from r²SCAN+rVV10's states, in which at least one calculation stopped for want of memory (78 atoms): 18,109 s on 32 vCPUs (Intel Xeon).", "a look for atoms to remove, on the learned potential PET-MAD-S (1.6): 42 s on 32 vCPUs (AMD EPYC 9755)."]}